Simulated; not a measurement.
{"series": "A radical breaks one of a surface atom's bonds (the etchant: F; the surface: Si(100)-(2×1), with one H on each dimer atom; the site: 1; the atom's end groups at first: F; the atom that the radical attacks: the reacting one; the kind of bond: one to the solid; the earlier steps' gas: HF)", "what_changes": "the number of earlier steps on that atom, and where an atom has unlike bonds the one that breaks", "about": "These values are gathered from the members' own records, and the series may have further members that aren't given here. A pair of members is compared in the methods that have both. The methods disagree on it if two put it in opposite orders, each by more than any stated margin, and it's otherwise too close to tell if one is within that margin. Signs are counted likewise. A percentage is null where the mean size is within the margin. Agreement between methods doesn't show that they're right.", "quantities": [{"quantity": "the largest rise on the whole way from the reactants to the products, any desorption included, in eV", "methods_and_checks": [{"for": ["0, (*Si)₂(*SiH)SiF, bond to *Si (a back bond)", "0, (*Si)₂(*SiH)SiF, bond to *SiH (a dimer bond)", "2, (*Si)SiF₃, bond to *Si (a back bond)"], "about": "Plane-wave PAW DFT on slabs in the DFT code, with no zero-point terms. A learned potential proposed the structures, r²SCAN+rVV10 converged them, and any other method is a single point on those. For five abstractions of H from silanes and germane by H or Br atoms in the gas, whose measured activation energies are 0.03 to 0.22 eV, r²SCAN+rVV10 and HSE06-D3(BJ) gave no barrier, and CCSD(T) on r²SCAN+rVV10's paths was 67% too low, so all missed our mark. The highest step of one atom's removal didn't predict the measured activation energies of eight whole etches of Si and SiO₂, and missed our mark. Three of those, all by halogens or their atoms, had a stage for which no path to a stable product was found, and the other five were off by 0.8 eV on average (about 80%). RPBE has no dispersion term, so can put a state that dispersion binds, as it does a large adsorbed molecule, far too high. The methods' agreement is therefore also counted without it."}, {"for": ["1, (*Si)₂SiF₂, bond to *Si (a back bond)"], "about": "Plane-wave PAW DFT on slabs in the DFT code, with no zero-point terms. A learned potential proposed the structures, r²SCAN+rVV10 converged them, and any other method is a single point on those. For five abstractions of H from silanes and germane by H or Br atoms in the gas, whose measured activation energies are 0.03 to 0.22 eV, r²SCAN+rVV10 and HSE06-D3(BJ) gave no barrier, and CCSD(T) on r²SCAN+rVV10's paths was 67% too low, so all missed our mark. The highest step of one atom's removal didn't predict the measured activation energies of eight whole etches of Si and SiO₂, and missed our mark. Three of those, all by halogens or their atoms, had a stage for which no path to a stable product was found, and the other five were off by 0.8 eV on average (about 80%). RPBE has no dispersion term, so can put a state that dispersion binds, as it does a large adsorbed molecule, far too high. The methods' agreement is therefore also counted without it. A value “on a cluster” is a hybrid's on the slab, corrected to the named method on a cluster that is cut from it, and so isn't independent of that hybrid's."}], "members": [{"member": "0, (*Si)₂(*SiH)SiF, bond to *Si (a back bond)", "note": "No path was found. A search for the etchant's first reaction there has a record of its own."}, {"member": "0, (*Si)₂(*SiH)SiF, bond to *SiH (a dimer bond)", "note": "No path was found."}, {"member": "1, (*Si)₂SiF₂, bond to *Si (a back bond)", "note": "No saddle was found. Its own record lists a doubt. Its path was found by leading the etchant in along one line, and a free one may react elsewhere first.", "r²SCAN+rVV10": 0.0}, {"member": "2, (*Si)SiF₃, bond to *Si (a back bond)", "note": "No saddle was found. Its own record lists a doubt. Earlier steps left its group in a pit, and the value includes the relief of any strain there.", "r²SCAN+rVV10": 0.3, "HSE06-D3(BJ)": 0.32, "rev-vdW-DF2": 0.25, "RPBE": 0.0}]}, {"quantity": "the reaction energy, in eV", "methods_and_checks": [{"for": ["0, (*Si)₂(*SiH)SiF, bond to *Si (a back bond)", "0, (*Si)₂(*SiH)SiF, bond to *SiH (a dimer bond)", "2, (*Si)SiF₃, bond to *Si (a back bond)"], "about": "Plane-wave PAW DFT on slabs in the DFT code, with no zero-point terms. A learned potential proposed the structures, r²SCAN+rVV10 converged them, and any other method is a single point on those. For five abstractions of H from silanes and germane by H or Br atoms in the gas, whose measured activation energies are 0.03 to 0.22 eV, r²SCAN+rVV10 and HSE06-D3(BJ) gave no barrier, and CCSD(T) on r²SCAN+rVV10's paths was 67% too low, so all missed our mark. The highest step of one atom's removal didn't predict the measured activation energies of eight whole etches of Si and SiO₂, and missed our mark. Three of those, all by halogens or their atoms, had a stage for which no path to a stable product was found, and the other five were off by 0.8 eV on average (about 80%). RPBE has no dispersion term, so can put a state that dispersion binds, as it does a large adsorbed molecule, far too high. The methods' agreement is therefore also counted without it."}, {"for": ["1, (*Si)₂SiF₂, bond to *Si (a back bond)"], "about": "Plane-wave PAW DFT on slabs in the DFT code, with no zero-point terms. A learned potential proposed the structures, r²SCAN+rVV10 converged them, and any other method is a single point on those. For five abstractions of H from silanes and germane by H or Br atoms in the gas, whose measured activation energies are 0.03 to 0.22 eV, r²SCAN+rVV10 and HSE06-D3(BJ) gave no barrier, and CCSD(T) on r²SCAN+rVV10's paths was 67% too low, so all missed our mark. The highest step of one atom's removal didn't predict the measured activation energies of eight whole etches of Si and SiO₂, and missed our mark. Three of those, all by halogens or their atoms, had a stage for which no path to a stable product was found, and the other five were off by 0.8 eV on average (about 80%). RPBE has no dispersion term, so can put a state that dispersion binds, as it does a large adsorbed molecule, far too high. The methods' agreement is therefore also counted without it. A value “on a cluster” is a hybrid's on the slab, corrected to the named method on a cluster that is cut from it, and so isn't independent of that hybrid's."}], "members": [{"member": "0, (*Si)₂(*SiH)SiF, bond to *Si (a back bond)", "note": "Its own record lists a doubt. A search for the etchant's first reaction there has a record of its own.", "r²SCAN+rVV10": -3.75, "HSE06-D3(BJ)": -3.52, "rev-vdW-DF2": -3.86, "RPBE": -3.37}, {"member": "0, (*Si)₂(*SiH)SiF, bond to *SiH (a dimer bond)", "note": "Its own record lists a doubt.", "r²SCAN+rVV10": -4.06, "HSE06-D3(BJ)": -3.83, "rev-vdW-DF2": -4.12, "RPBE": -3.58, "ωB97M-V": -3.93}, {"member": "1, (*Si)₂SiF₂, bond to *Si (a back bond)", "note": "Its own record lists a doubt.", "r²SCAN+rVV10": -4.03, "CCSD(T) on a cluster": -3.93, "HSE06-D3(BJ)": -3.8, "rev-vdW-DF2": -4.1, "RPBE": -3.67, "ωB97M-V on a cluster": -3.93}, {"member": "2, (*Si)SiF₃, bond to *Si (a back bond)", "note": "Its own record lists a doubt. Earlier steps left its group in a pit, and the value includes the relief of any strain there.", "r²SCAN+rVV10": -4.21, "HSE06-D3(BJ)": -3.98, "rev-vdW-DF2": -4.33, "RPBE": -4.67}], "agreement": {"margin": 0.03, "all methods but RPBE and CCSD(T) on a cluster and ωB97M-V on a cluster": {"on_each_member's_sign": {"agree": 4, "disagree": 0}, "on_each_pair's_order": {"agree": 5, "disagree": 0, "too_close_to_tell": 1}}, "all methods": {"on_each_member's_sign": {"agree": 4, "disagree": 0}, "on_each_pair's_order": {"agree": 5, "disagree": 0, "too_close_to_tell": 1}}, "HSE06-D3(BJ) against r²SCAN+rVV10": {"on_each_member's_sign": {"agree": 4, "disagree": 0}, "on_each_pair's_order": {"agree": 5, "disagree": 0, "too_close_to_tell": 1}, "mean_difference": 0.23, "mean_absolute_difference_as_percent_of_the_mean_size": 5.7, "mean_absolute_difference_in_changes_between_members_as_percent_of_their_mean_size": 0.0}, "rev-vdW-DF2 against r²SCAN+rVV10": {"on_each_member's_sign": {"agree": 4, "disagree": 0}, "on_each_pair's_order": {"agree": 5, "disagree": 0, "too_close_to_tell": 1}, "mean_difference": -0.09, "mean_absolute_difference_as_percent_of_the_mean_size": 2.2, "mean_absolute_difference_in_changes_between_members_as_percent_of_their_mean_size": 15.6}, "RPBE against r²SCAN+rVV10": {"on_each_member's_sign": {"agree": 4, "disagree": 0}, "on_each_pair's_order": {"agree": 5, "disagree": 0, "too_close_to_tell": 1}, "mean_difference": 0.19, "mean_absolute_difference_as_percent_of_the_mean_size": 10.5, "mean_absolute_difference_in_changes_between_members_as_percent_of_their_mean_size": 201.4}}}]}